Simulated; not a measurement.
{"formula": "RbI3", "space_group": "Pnma", "property": "point defect", "of": {"defect": "Se on I's site", "site": ["I", "4c", 0.1253, 0.25, 0.5443]}, "method": {"name": "HSE06 supercell at one k-point, with the atoms held where r²SCAN+rVV10 left them after a search in PBEsol, and corrected for its size", "program": "VASP 6.6.1, with our DFT code for the band gap and the permittivities, and pydefect 0.10.1 for the correction"}, "notes": ["Only the nearest neighbours are listed, so longer bonds may be left out.", "The remaining notes are on the crystal's structure and ground state.", "The gap of a halide in r²SCAN+rVV10 is typically 25 to 35% too narrow, by our tests.", "With spin–orbit coupling a gap in r²SCAN+rVV10 is usually too narrow, so it needn't be nearer the real one than the gap without."], "caution": "Some of these results are doubtful; see the notes after them.", "values": {"host_band_gap_eV": 2.58, "stable_charges": [1, -1], "further_charges_may_be_stable": true, "transition_levels": [{"charges": "+1/-1", "above_valence_band_eV": 1.15, "below_conduction_band_eV": 1.43}]}, "structure": {"cell": {"a": 10.742, "b": 6.556, "c": 9.73}, "sites": [["Rb", "4c", 0.1695, 0.25, 0.0272], ["I", "4c", 0.1253, 0.25, 0.5443], ["I", "4c", 0.3428, 0.25, 0.3468], ["I", "4c", 0.4228, 0.25, 0.7625]], "relaxed_in": "r²SCAN+rVV10", "starting_structure": "a calculated one from the Materials Project"}, "ground_state": {"method": "r²SCAN+rVV10", "program": "our DFT code", "energy_above_hull_meV_per_atom": 0, "magnetic_order": "none"}, "notes_on_the_results": {"notes": ["Charges from +1 to −1 were calculated, in a supercell of 48 atoms whose images lie 9.7 Å apart. There, at one mean-value k-point, away from Γ, VASP relaxed eleven defect structures with PBEsol, and then, with r²SCAN+rVV10, the best at each charge that the defect held. A relaxation stops, often at its first step in the second functional, once it is predicted to gain under 4 meV more in the first or 8 meV in the second, and that gain is counted. One that runs out of steps may have up to 50 meV left. The size correction (after Kumagai and Oba) uses a static permittivity of 4.9 to 10.8 by axis. Of three sites it is on the one that is lowest at a charge of −1, by 0.56 and 0.59 eV in PBEsol. Its other charges were started only there, and on another site its levels may differ.", "VASP then ran HSE06 on three of the defect's structures and on the perfect cell, with the atoms held. Those are the states that were stable in r²SCAN or might become so, and the hybrid hasn't tested any other charge. The valence-band top is the perfect cell's highest level, moved by r²SCAN's step from its k-point to the true top, and the gap of 2.6 eV is HSE06's by our DFT code. These values leave out spin–orbit coupling, which narrows the ground state's gap by 0.15 eV.", "As the Fermi level rises through the gap, the defect's charge goes from +1 to −1. (+1/−1) lies 1.15 eV above the valence-band top and 1.43 eV below the conduction-band bottom. It takes more than one electron at once, but there the charge 0 lies 0.02 eV higher, so near that a negative U isn't shown.", "Counting from the valence-band top, the study from r²SCAN+rVV10's energies, in the same gap, has (+1/0) at 1.03 eV; (0/−1) at 1.05 eV.", "At a charge of −1, it has 3 I at 2.77 to 2.90 Å, where I had 2 I at 2.88 to 3.02 Å, and lies 0.5 Å off the site. At a charge of +1, it has 4 I at 2.62 to 3.03 Å, where I had 2 I at 2.88 to 3.02 Å, and lies 1.6 Å off the site, and 2 I atoms have moved 0.7 to 0.9 Å towards the defect's site.", "Not every starting structure settled in the search for a distortion that traps a hole at a charge of −1, so a lower state at a charge of 0 may have been missed.", "HSE06 often makes so wide a gap too narrow, by a few tenths of an eV or, in the widest, by over 2 eV, so levels may lie further from one edge or both than is given, and one just inside the true gap may be missed."], "on_the_method": {"known_error": "Only two deep acceptors' levels were checked, which were 0.06 and 0.13 eV deeper than measured."}}, "run_times": {"this_property": ["Our DFT code, r²SCAN single point, 2 runs (16 atoms): 20 s (16 k-points) and 33 s (60 k-points) on 4 vCPUs (AMD EPYC).", "Our DFT code, r²SCAN single point with band energies, 3 runs (16 atoms, 16 k-points): from 17 s (bands at 27 k-points) to 28 s (bands at 54 k-points) on 16 vCPUs (AMD EPYC), summing to 71 s.", "Our DFT code, r²SCAN single point with band energies (16 atoms, 16 k-points, bands at 4 k-points): 17 s on 4 vCPUs (AMD EPYC).", "Our DFT code, HSE06 single point with band energies (16 atoms, 16 k-points, bands at 3 k-points): 3.0 min on 32 vCPUs (AMD EPYC).", "Our DFT code, r²SCAN single point with band energies (16 atoms, 45 k-points, bands at 4 k-points): 22 s on 4 vCPUs (AMD EPYC).", "Our DFT code, r²SCAN DFPT Γ-point phonons, permittivity and Born charges with their ground state (16 atoms, 24 k-points, further k-points of its own for the field's response): 46 s on 16 vCPUs (AMD EPYC).", "pydefect, finite-size charge corrections, 26 runs: 2 to 4 s each on 4 vCPUs, summing to 61 s.", "Its runs, timed or not, include those on the perfect crystal, and the semilocal search for the defect's structures."]}}